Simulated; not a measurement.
{"formula": "IrSi3", "space_group": "P6_3mc", "property": "sound speeds, the Debye temperature, and rough estimates of the thermal conductivity", "method": {"name": "Christoffel's equation for sound, starting from the crystal as relaxed in r²SCAN+D3", "program": "dft", "in_general": "The elastic constants, from strained cells in the ground state's own method, give the speeds and the Debye temperature. Cahill's model gives the conductivity of a glass, and Slack's formula a rough one for the crystal, with no scattering calculated and the anharmonicity guessed from Poisson's ratio. In our test on 51 measured crystals, with r²SCAN's elastic constants, Slack's was typically off by a factor of 2.6, either way. The ground state's own program gives the stresses. Our own scripts fit the elastic constants to them, and apply the published formulas."}, "caution": "Some of these results are doubtful; see the notes after them.", "values": {"longitudinal_sound_speed_of_a_polycrystal_in_km/s": null, "shear_sound_speed_of_a_polycrystal_in_km/s": null, "Debye_mean_of_the_sound_speeds_in_km/s": null, "highest_sound_speed_in_any_direction_in_km/s": null, "lowest_sound_speed_in_any_direction_in_km/s": null, "acoustic_impedance_of_a_polycrystal_in_MRayl": null, "Debye_temperature_from_the_elastic_constants_in_K": null, "least_lattice_thermal_conductivity_at_300_K_by_Cahill's_model_in_W/(m_K)": null, "lattice_thermal_conductivity_at_300_K_by_Slack's_formula_in_W/(m_K)": null}, "structure": {"cell": {"a": 4.71, "c": 6.325}, "sites": [["Ir", "2b", "1/3", "2/3", 0], ["Si", "6c", 0.1677, 0.8323, 0.3304]], "relaxed_in": "r²SCAN+D3", "starting_structure": "a calculated one from the Materials Project"}, "notes_on_the_results": {"notes": ["Sound, from the elastic constants by the DFT code's r²SCAN+D3: there are no speeds to give.", "Stiffness: a strain of about 2% moves atoms by up to 0.23 Å, which gains up to 11 meV per atom, so the crystal is unstable or nearly so, and there are no reliable elastic constants.", "A linear fit to the stresses all the same gives, in GPa, C₁₁ = 93.0, C₁₂ = 384, C₁₃ = 58.2, C₃₃ = 206, C₄₄ = 25.7 (atoms relaxed under strains of about 2%, x along a and y in the plane of a and b). By those the crystal would be mechanically unstable. These numbers may be far off, and don't count as results."]}, "run_times": {"this_calculation": ["r²SCAN+D3 relaxation in a fixed cell for the elastic constants, 4 runs (8 atoms, 2,475 k-points): from 25 s (4 steps) to 7.8 min (16 steps) on 16 vCPUs, summing to 15 min.", "r²SCAN+D3 single point for the elastic constants (8 atoms, 2,475 k-points): 13 s on 4 vCPUs (AMD EPYC).", "Together these used 4.0 vCPU-hours."]}}